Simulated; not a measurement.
{"formula": "Li3Ni3FeO8", "space_group": "P-1", "property": "electric field gradients and quadrupole couplings", "method": {"name": "r²SCAN+U (U = 2.4 eV on Ni and 2.5 eV on Fe)", "program": "our DFT code", "known_error": "In our tests on 74 crystals, none a known magnet or with a U, 83 quadrupole couplings lay typically 10% from the measured ones, but small ones can be far off, and in four salts with nearly degenerate d orbitals Fe's Mössbauer splittings were mostly 1.6 to 3 times too large."}, "notes": ["The gradients are for atoms at rest. Vzz is the tensor's principal value of largest size. A coupling is the size of eQVzz/h, for the isotope's tabulated quadrupole moment Q (Stone, IAEA, INDC(NDS)-0833, 2021). A site's number counts its element's sites in the structure's order.", "The gradients are those of the magnetic state, whose order, uneven filling of the orbitals or slight distortion can give a site a gradient or an asymmetry that the structure's symmetry forbids. Where it makes a site's atoms differ, the largest is given. An NQR line leaves out the hyperfine field of that order, which would split it.", "The remaining notes are on the crystal's structure and ground state.", "In our tests on oxides, the gap in r²SCAN with a U missed measured ones by 0.5 eV on average, and was about as often too wide as too narrow.", "r²SCAN+U can choose the wrong magnetic order, or give one to a crystal that really has none."], "caution": "Some of these results are doubtful; see the notes after them.", "values": {"sites": {"Li1": {"Vzz_1e21_V_per_m2": -0.21, "asymmetry": 0.4, "Vzz_axis": "towards a neighbouring O", "isotope": "7Li", "quadrupole_coupling_size_MHz": 0.206, "highest_NQR_line_MHz": 0.106}, "Li2": {"Vzz_1e21_V_per_m2": 0.084, "asymmetry": 0.26, "Vzz_axis": "at 81° to its shortest bond (to O)", "isotope": "7Li", "quadrupole_coupling_size_MHz": 0.081, "highest_NQR_line_MHz": 0.041}, "Li3": {"Vzz_1e21_V_per_m2": -0.194, "asymmetry": 0.41, "Vzz_axis": "towards a neighbouring O", "isotope": "7Li", "quadrupole_coupling_size_MHz": 0.188, "highest_NQR_line_MHz": 0.097}, "Ni1": {"Vzz_1e21_V_per_m2": -6.03, "asymmetry": 0.38, "isotope": "61Ni", "quadrupole_coupling_size_MHz": 23.6, "highest_NQR_line_MHz": 12.1}, "Ni2": {"Vzz_1e21_V_per_m2": -5.28, "asymmetry": 0.18, "isotope": "61Ni", "quadrupole_coupling_size_MHz": 20.7, "highest_NQR_line_MHz": 10.4}, "Ni3": {"Vzz_1e21_V_per_m2": -2.31, "asymmetry": 0.35, "isotope": "61Ni", "quadrupole_coupling_size_MHz": 9.03, "highest_NQR_line_MHz": 4.61}, "Fe": {"Vzz_1e21_V_per_m2": -3.92, "asymmetry": 0.92}, "O1": {"Vzz_1e21_V_per_m2": -7.38, "asymmetry": 0.78, "isotope": "17O", "quadrupole_coupling_size_MHz": 4.57, "highest_NQR_line_MHz": 1.25}, "O2": {"Vzz_1e21_V_per_m2": 8.7, "asymmetry": 0.19, "isotope": "17O", "quadrupole_coupling_size_MHz": 5.38, "highest_NQR_line_MHz": 1.6}, "O3": {"Vzz_1e21_V_per_m2": -8.22, "asymmetry": 0.6, "isotope": "17O", "quadrupole_coupling_size_MHz": 5.09, "highest_NQR_line_MHz": 1.44}, "O4": {"Vzz_1e21_V_per_m2": -6.67, "asymmetry": 0.47, "isotope": "17O", "quadrupole_coupling_size_MHz": 4.13, "highest_NQR_line_MHz": 1.19}}}, "structure": {"cell": {"a": 5.729, "b": 5.738, "c": 5.756, "alpha": 118.89, "beta": 90.5, "gamma": 119.63}, "sites": [["Li", "1a", 0, 0, 0], ["Li", "1c", 0, 0.5, 0], ["Li", "1d", 0.5, 0, 0], ["Ni", "1b", 0, 0, 0.5], ["Ni", "1f", 0.5, 0, 0.5], ["Ni", "1g", 0, 0.5, 0.5], ["Fe", "1h", 0.5, 0.5, 0.5], ["O", "2i", 0.2022, 0.9502, 0.7154], ["O", "2i", 0.2424, 0.5119, 0.7309], ["O", "2i", 0.249, 0.5374, 0.2914], ["O", "2i", 0.2526, 0.0112, 0.287]], "relaxed_in": "r²SCAN+U (U = 2.4 eV on Ni and 2.5 eV on Fe)", "starting_structure": "a calculated one from the Materials Project"}, "ground_state": {"method": "r²SCAN+U", "program": "our DFT code", "energy_above_hull_meV_per_atom": 34, "magnetic_order": "ferrimagnetic"}, "notes_on_the_results": {"notes": ["The gradient at Ni1, Ni2 and Ni3 is less sure than the known error says. In our repeats of gradients over 0.3 × 10²¹ V/m² that passed our other checks, our DFT code's and VASP's sizes differed by over a quarter at 17 of 48 sites of Ni and 12 of 44 of Ir, against 4% of all others.", "Where the asymmetry is near 1, Vzz's sign and axis say little.", "The remaining notes are on the crystal's structure and ground state.", "The crystal's relaxation began in space group C2/m with 15 atoms in the primitive cell, and didn't keep that symmetry.", "Against the structure on which the magnetic orders were first compared, the lowest one's relaxation strains the crystal by up to 1.3% and shifts atoms by up to 0.18 Å.", "The electrons with a U may settle in several states, and this is the lowest that a search found in this cell."]}, "run_times": {"this_property": ["Our DFT code, r²SCAN+U single point with electric field gradients (15 atoms, 750 k-points, spin-polarised): 94 s on 16 vCPUs (Intel Xeon)."]}}